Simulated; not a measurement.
{"formula": "Co3Pt2", "space_group": "Fdd2", "property": "Bader charges", "method": {"name": "r²SCAN, with Bader's analysis of the density", "program": "our DFT code", "known_error": "In our tests on over 100 crystals, our DFT code's and VASP's mean charges of an element differed by 0.01 e in the median, and by about 0.3 e at most, in perchlorates, where our DFT code's match a calculation with all the electrons."}, "notes": ["A Bader charge is not an oxidation state: in a salt it's usually smaller, and in an alloy it also counts how the atoms share the space.", "Our own script averages the atoms' charges, and gives any maximum of the density on a bond between two like atoms of a non-metal or metalloid to those atoms.", "Electrons between the atoms, as in an electride, count as an atom's unless the density has a maximum there.", "The values leave out spin–orbit coupling.", "The remaining notes are on the crystal's structure and ground state.", "r²SCAN puts the magnetic metals Cr, Fe and Co too low in energy beside many of their compounds, so one that has been made can seem unstable, most of all where that element is among its competing phases.", "r²SCAN can give a metal moments that are too large, or that the real one lacks, and can choose the wrong order."], "values": {"mean_charges_e": {"Co": 0.44, "Pt": -0.66}, "mean_basin_volumes_Å3": {"Co": 10.1, "Pt": 17.3}}, "structure": {"cell": {"a": 8.748, "b": 12.684, "c": 4.676}, "sites": [["Co", "8a", 0, 0, 0], ["Co", "16b", 0.0478, 0.1057, 0.4088], ["Pt", "16b", 0.0419, 0.1983, 0.8968]], "relaxed_in": "r²SCAN", "starting_structure": "a calculated one from the Alexandria database"}, "ground_state": {"method": "r²SCAN", "program": "our DFT code", "energy_above_hull_meV_per_atom": 98, "magnetic_order": "ferromagnetic"}, "run_times": {"this_property": ["Our DFT code, r²SCAN single point with Bader charges (10 atoms, 768 k-points, spin-polarised): 1.9 min on 16 vCPUs (AMD EPYC)."]}}